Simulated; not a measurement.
{"formula": "Sb2Se3", "space_group": "Pnma", "property": "point defect", "of": {"defect": "F on Se's site", "site": ["Se", "4c", 0.3721, 0.25, 0.5542]}, "method": {"name": "r²SCAN+rVV10 supercell at one k-point, searched from several starting structures in PBEsol, corrected for its size, and set against HSE06's band edges, with the energies of the states that are stable or nearly so from a larger supercell of 120 atoms", "program": "VASP 6.6.1, with our DFT code for the band edges and the permittivity, and pydefect 0.10.1 for the correction", "known_error": "Twenty donors' levels were 0.15 eV from measured ones on average, but the seven deeper than 0.1 eV were 0.4 off and the worst 1.4; formation energies were 0.5 eV off for Schottky and Frenkel pairs, nearly all in halides, and a like calculation of neutral oxygen vacancies was 0.8 eV off; those tests had no larger supercell."}, "notes": ["Only the nearest neighbours are listed, so longer bonds may be left out. An element's sites are numbered in the order in which the structure lists them.", "The remaining notes are on the crystal's structure and ground state.", "Without spin–orbit coupling, a narrow gap in r²SCAN+rVV10 of a compound of Sb, Te, Hg or Tl can be too wide as well as too narrow."], "caution": "Some of these results are doubtful; see the notes after them.", "values": {"host_band_gap_eV": 1.41, "stable_charges": [1, -1], "further_charges_may_be_stable": true, "transition_levels": [{"charges": "+1/-1", "above_valence_band_eV": 1.01, "below_conduction_band_eV": 0.4}], "formation_energy_with_fermi_level_at_valence_band_top_eV": {"+1": -0.19, "0": 0.9, "-1": 1.83}, "formation_energy_with_fermi_level_in_mid_gap_eV": 0.51, "growth_for_these_energies": {"favours_the_defect": "most", "chemical_potentials_from_elements_at_0_K_eV": {"F": -3.35, "Se": -0.48}, "in_equilibrium_with": ["elemental Sb", "solid SbF₃ from the Materials Project"]}, "capture_of_a_carrier": {"charge_before": -1, "captures": "hole", "zero_phonon_line_eV": 0.93, "relaxation_energy_eV": 0.58, "mean_phonon_energy_meV": 10, "huang_rhys_factor": 58.2, "classical_barrier_to_nonradiative_capture_eV": 0.06, "emission_peak_if_radiative_eV": null, "emission_width_at_300_K_eV": null}}, "structure": {"cell": {"a": 12.011, "b": 3.989, "c": 11.603}, "sites": [["Sb", "4c", 0.0302, 0.25, 0.1709], ["Sb", "4c", 0.3552, 0.25, 0.9615], ["Se", "4c", 0.0531, 0.25, 0.6287], ["Se", "4c", 0.2104, 0.25, 0.306], ["Se", "4c", 0.3721, 0.25, 0.5542]], "relaxed_in": "r²SCAN+rVV10", "starting_structure": "a measured one from the Crystallography Open Database"}, "ground_state": {"method": "r²SCAN+rVV10", "program": "our DFT code", "energy_above_hull_meV_per_atom": 0, "magnetic_order": "none"}, "notes_on_the_results": {"notes": ["Charges from +1 to −1 were calculated, in a supercell of 60 atoms whose images lie 11.6 Å apart. There, at one mean-value k-point, away from Γ, VASP relaxed 30 defect structures with PBEsol, and then, with r²SCAN+rVV10, the best at each charge that the defect held. A relaxation stops, often at its first step in the second functional, once it is predicted to gain under 4 meV more in the first or 8 meV in the second, and that gain is counted. One that runs out of steps may have up to 50 meV left. The size correction (after Kumagai and Oba) uses a static permittivity of 13 to 111 by axis. Each of three sites of Se had its own search through the charges. The numbers here are for the site Se3, on which the defect costs least in r²SCAN+rVV10, to within 0.05 eV, at a charge of −1.", "Aligned by the mean electrostatic potential, HSE06's valence-band top lies 0.17 eV below r²SCAN+rVV10's, and its conduction-band bottom 0.15 eV above r²SCAN+rVV10's, whose gap is 1.08 eV with the supercell's settings. These values leave out spin–orbit coupling, which narrows the ground state's gap by 0.08 eV. Unless it is said below, a deep level stays put while those edges move, so its depth changes by that edge's shift.", "With r²SCAN+rVV10, VASP also relaxed the states that are stable or nearly so in a larger supercell, of 120 atoms whose images lie 16.7 Å apart, and corrected them likewise. That changed their energies by −0.15 eV at +1, −0.03 eV at 0 and −0.01 eV at −1. The results include those changes, while the structures, the relaxation that follows a capture and any other state's energy are the first cell's. Counting from the valence-band top, the first cell alone gave (+1/−1) at 0.94 eV. A still larger cell might move the formation energy by up to as much again, either way.", "The level (+1/−1) takes more than one electron at once, but there the charge 0 lies 0.08 eV higher, so near that a negative U isn't shown.", "At a charge of +1, it has 2 Sb at 2.18 to 2.37 Å, where Se had 3 Sb at 2.68 to 3.23 Å (of which 1 Sb is now 3.65 Å away), and lies 0.9 Å off the site. At a charge of −1, it has 2 Sb at 2.00 to 3.40 Å, where Se had 3 Sb at 2.68 to 3.23 Å (of which 1 Sb is now 3.67 Å away), and lies 1.2 Å off the site.", "At a charge of −1 the defect can capture a hole from the valence-band top, which frees 0.93 eV. The atoms then move, by 9.3 amu^½ Å in mass-weighted distance, and give 0.58 eV to phonons, so the emission peaks at 0.36 eV. Of that relaxation, 0.08 eV is the correction for the cell's size, mostly for the ions' polarisation beyond it. The motion and its forces are only those within the cell. By the forces that set off that motion, the phonons' mean energy is 10 meV, and so the Huang–Rhys factor is 58. That makes the band 0.18 eV wide at half its height in the cold, and 0.41 eV at 300 K. The two states' parabolas cross 0.06 eV up, which is the classical barrier to capture without light. Any error in HSE06's gap passes into these energies. This capture is at the level (0/−1), 0.93 eV above the valence-band top and 0.47 eV below the conduction-band bottom. That isn't among the levels above, since the state at a charge of 0 misses being stable by 0.08 eV where it comes nearest. In that state, with one unpaired electron and 52% of the atoms' spin on one Sb, it has 1 Sb at 2.00 Å, where Se had 3 Sb at 2.68 to 3.23 Å (of which 2 Sb are now 3.47 to 3.52 Å away), and lies 1.0 Å off the site. Stiff modes rule the phonons' mean energy, so the Huang–Rhys factor is a lower bound. By these energies so much of what the capture frees goes to phonons that it would hardly give light, so its peak and width are only for information. In our tests in GaN, this method's emission peaks were 0.15 to 0.9 eV too low.", "The levels on the other sites are only for information, and are from r²SCAN+rVV10's energies in the first supercell, counted from HSE06's valence-band top. On Se2 it costs 0.18 eV less in mid-gap, and has (+1/−1) at 1.14 eV. On Se1 it costs 0.18 eV less in mid-gap, and has (+1/−1) at 1.10 eV.", "F₂ is taken as no richer than at 1000 K and 1 bar, and all else is at 0 K. With the Fermi level less than 0.19 eV above the valence-band top its energy is below zero, so it would form until it had pushed the Fermi level back."]}, "run_times": {"this_property": ["Our DFT code, r²SCAN single point (20 atoms, 20 k-points): 16 s on 4 vCPUs (AMD EPYC).", "Our DFT code, r²SCAN single point (20 atoms, 84 k-points): 13 s on 16 vCPUs (AMD EPYC).", "Our DFT code, r²SCAN single point with band energies, 3 runs (20 atoms, 20 k-points): from 10 s (bands at 41 k-points) to 18 s (bands at 59 k-points) on 16 vCPUs (AMD EPYC), summing to 44 s.", "Our DFT code, r²SCAN single point with band energies (20 atoms, 32 k-points, bands at 4 k-points): 24 s on 4 vCPUs (AMD EPYC).", "Our DFT code, HSE06 single point with band energies (20 atoms, 32 k-points, bands at 4 k-points): 4.3 min on 32 vCPUs (AMD EPYC).", "Our DFT code, r²SCAN DFPT Γ-point phonons, permittivity and Born charges with their ground state (20 atoms, 40 k-points, 240-point k-mesh for the density and further k-points of its own for the field's response): 8.1 min on 16 vCPUs (AMD EPYC).", "Our DFT code, r²SCAN DFPT Γ-point phonons with their ground state (20 atoms, 162 k-points): 3.9 min on 16 vCPUs (AMD EPYC).", "pydefect, finite-size charge corrections, 30 runs: 2 to 4 s each on 4 vCPUs (AMD EPYC), summing to 87 s.", "Its runs, timed or not, include those on the perfect crystal, and any on an element, but not those behind its hull of competing phases."]}}